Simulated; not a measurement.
{"step": "CoCl2* → CoCl* + Cl*", "covered_by": "Cl*, 10 in the cell, or 8.5 a nm²", "face": "CoSi(100)", "about": "Part of a network of reactions for the thermal atomic layer deposition of CoSi on itself. The slab was cut from the crystal at rev-vdW-DF2's lattice (a = 4.419 Å), and is 7.5 Å thick, with its lowest 50% of atoms held and Co and Si outermost. In rev-vdW-DF2 it had the lowest surface energy, by only 1 to 3%, of 29 endings of 6 low-index faces that aren't polar, each in its smallest cell, at chemical potentials midway between those of the film's equilibria with its two neighbouring solids. In rev-vdW-DF2's tests of this slab with Cl, CO and an adatom, a finer k-mesh than the energies' moved an energy of adsorption by up to 0.008 eV (0.5%), a wider cell (where the site was the same) by 0.005 eV (0.3%), and more held layers by 0.01 eV (0.7%), where the percentages are of those energies' mean size. The clean slab has no moment in rev-vdW-DF2, but r²SCAN+rVV10 has a magnetic state that is 20 meV an atom lower, which isn't used.", "method": "Plane-wave PAW DFT in our DFT code. rev-vdW-DF2 made the structures and vibrations, from starts that learned potentials proposed, and r²SCAN+rVV10, optB88-vdW and RPBE are single points on those structures. optB88-vdW is close kin to rev-vdW-DF2, so their agreement shows little. RPBE has no dispersion, so it binds large fragments too weakly, to the slab and to each other. A star marks what is adsorbed. Energies are electronic, with no zero-point energy unless they say so. PET-MAD ran with D3 dispersion. The slab is Co48Si48, with its lowest 48 atoms held, in a cell of 1.17 nm² by 22.5 Å, with a dipole correction. Its k-mesh is 2×2 shifted for structures and 3×3 for energies, which are extrapolated from a Gaussian smearing of 0.2 eV. Each energy had a search for lower electronic states. rev-vdW-DF2's also tested for a magnet, and the other methods have spin only where it found one. In a bond or a structure the slab's atoms are marked (s) and the layer's (l), and z is from the slab's highest atom under the layer alone. Atoms count as bonded within 1.22 times the sum of their covalent radii plus 0.1 Å, and hollows of different stacking aren't told apart. Wavenumbers are with the slab held still, so by the reduced mass the stretch of a bond to one of its atoms is too low, by up to about half where that atom is much the lighter. The layer is held still too, so the stretch of a heavy atom's bond to one of its light atoms can be several times too low. The layer's copies are spectators, and whatever the equation names is added to them. Every structure has that same count, which stay whole on the slab but are arranged anew, and its energy is taken against the layer alone, as its own search arranged it, which needn't be the lowest way. What is added can squeeze the spectators into the rest of a small cell, which can cost more than on a wide face at this coverage. Only a metal atom that is added, bare or in a complex, may bond to spectators, and not if one of its ligands is their like. Any other bond to one counts as another species, and so as another step. Whether such a layer would form, or last at a process's temperature, isn't tested here. Each reactant and product is at its lowest found, in a cell of its own with the whole layer. But CoCl2* was sought by landing the free molecule, so a lower form may lie behind a barrier. A path may pass through such a form, and the values still count from the given one.", "the_layer_alone_in_rev-vdW-DF2": {"copies_by_their_bonds": {"Cl to 1 Co and 1 Si": 8, "Cl to 1 Si": 2}, "it_rebuilds_the_face": "It moves atoms of the slab by up to about 1.1 Å."}, "search": "The learned potential PET-MAD began 36 scans and 80 guesses with the bonds half made, tried tops in 64 further arrangements of the spectators, and refined the lowest. DFT tried 1 of its lowest paths, and a lower one may exist. Moves between sites, of the spectators too, are taken to be faster than the step.", "known_errors": ["Against 15 barriers of small molecules on Ru, Rh, Ir and NiAl, derived from measurements (three are those of functionals that match molecular beams, one of them RPBE), the mean absolute error was 0.41 eV (46% of the mean size) in rev-vdW-DF2, 0.50 (55%) in r²SCAN+rVV10, 0.35 (39%) in optB88-vdW and 0.16 (18%) in RPBE. On average rev-vdW-DF2 put the 7 from the gas 0.56 eV (77%) too low, the 5 splittings on the surface 0.29 eV (31%) too low and the 3 recombinations 0.28 eV (22%) too high. In rev-vdW-DF2, 29 differences between them of over 0.2 eV (0.87 on average) were 58% off, and 86% had the right sign. So rev-vdW-DF2 missed our pass mark (0.2 eV and 25%, with differences under 50% off and 85% right in sign). RPBE met it. Trends between faces are barely tested. No measured case had a halogen, a precursor or a large ligand, or was on Mo or a silicide.", "In all 26 whole reactions that were checked against tabulated enthalpies (of metal halides, carbonyls and RuO₄), all four methods put the way from the gaseous precursor to the film too far uphill, by a mean 1.6 to 1.9 eV a molecule (47% to 57% of the mean size). Their spread doesn't show this error, and how it's shared among the steps is unknown.", "That check is of clean faces. Among spectators only two values were checked, water's binding among O on Ru and CO's barrier to burning among O on Rh (with 0.44 of a layer, against the measured 0.5), and the mean absolute error was 0.18 eV (20% of the mean size) in rev-vdW-DF2, 0.33 (37%) in r²SCAN+rVV10, 0.18 (21%) in optB88-vdW and 0.27 (30%) in RPBE. These are too few for a pass.", "A lower arrangement may exist. A fragment that is no step's reactant has seldom had such a start.", "Of 161 random states and tops on covered faces, a search twice as long from another seed found one lower by over 0.1 eV for 29 (18%), by 1.12 eV at most, and only a higher one for 25. It found one for 1 of the 2 that had none.", "In 14 random cases with no spin in the narrower cells, VASP's r²SCAN+rVV10 gave the saddles' heights over their two ends within 0.008 eV of this program's on average (1.0% of their mean size), and 0.04 eV at worst."], "outcome": "On the lowest proposed path DFT couldn't converge this step's saddle, so the barrier is only an estimate, which may be too high or too low. The top is no stationary point: DFT relaxed it with its reacting coordinates held where PET-MAD's path was highest, and with springs on any other bond within the adsorbate that was about to part. Its distances from the slab were held too, as a first relaxation slid away from that point or was otherwise unsound. ", "top_above_the_reactants_eV": {"clean": {"rev-vdW-DF2": 0.65, "r²SCAN+rVV10": 0.76, "optB88-vdW": 0.64, "RPBE": 0.5}}, "top_above_the_free_molecule_eV": {"clean": {"rev-vdW-DF2": -3.33, "optB88-vdW": -3.22, "RPBE": -2.11}}, "top_above_the_products_eV": {"clean": {"rev-vdW-DF2": 0.18, "r²SCAN+rVV10": 0.17, "optB88-vdW": 0.18, "RPBE": 0.22}}, "reaction_energy_eV": {"covered": {"rev-vdW-DF2": 0.5, "r²SCAN+rVV10": 0.67, "RPBE": 0.58, "signs": "agree"}, "clean": {"rev-vdW-DF2": 0.47, "r²SCAN+rVV10": 0.59, "optB88-vdW": 0.45, "RPBE": 0.29}}, "in_rev-vdW-DF2": {"apart": {"CoCl2*": "Co to 3 Co and 2 Si; Cl to 1 Co", "CoCl*": "Co to 2 Co and 3 Si", "Cl*": "Cl to 1 Co and 1 Si"}, "at_the_top": {"bonds_to_the_slab_Å": {"Co1–Si(s)": [2.12, 2.14, 2.73], "Co1–Co(s)": [2.21, 2.27], "Cl2–Si(s)": [2.18], "Cl2–Co(s)": [2.41]}, "own_bonds_Å": {"Co1–Cl3": 2.0}, "bader_charge_e": -1.27, "bader_charges_e": {"Co1": -0.25, "Cl2": -0.61, "Cl3": -0.42}, "work_function_eV": {"the_layer_alone": 5.66, "with_it": 5.69}, "moment_of_the_cell_μB": 1.74, "wavenumbers_cm-1": "69 85 126 150 178 211 242 269 513", "to_the_nearest_spectators_Å": ["Cl2–Cl(l) 3.15", "Co1–Cl(l) 3.17", "Cl3–Cl(l) 3.22"], "structure_Å": "Co1 0.00 0.00 0.07; Cl2 0.91 3.57 1.47; Cl3 -0.28 0.58 1.96; Co(s) 0.55 -0.98 -1.83; Si(s) -0.54 1.33 -1.51; Si(s) -1.00 -2.45 -0.60; Si(s) 1.89 0.69 -0.59; Co(s) -2.09 -0.33 -0.75; Si(s) -0.53 4.39 0.06; Co(s) 1.11 2.84 -0.81; Cl(l) 1.75 6.61 1.49; Cl(l) 2.98 -0.13 1.15; Cl(l) -3.35 0.07 1.15"}}, "notes": ["In RPBE the reactant lies above the free molecule at this structure, so barriers and rates from that state mean little there."], "doubts": ["The barrier to getting through the layer from the gas has no estimate here, and may be what limits this step.", "Some of these results are doubtful; see the notes after them."], "notes_on_the_results": {"doubts": ["CoCl2*, with the layer, moves an atom of the slab by about 1.26 Å, so it doesn't simply lie on the face as that was cut.", "CoCl2* has a moment, but r²SCAN+rVV10 would make the whole slab a magnet. So that method ran without spin, and its energy includes rev-vdW-DF2's change with spin, of -0.05 eV.", "In rev-vdW-DF2 1 of 6 starts of CoCl2* didn't stay as they were. The lowest of those bonded to a spectator, or changed or pushed off one, 0.41 eV below the given state, which may be short-lived.", "CoCl*, with the layer, moves an atom of the slab by about 1.23 Å, so it doesn't simply lie on the face as that was cut.", "CoCl* has a moment, but r²SCAN+rVV10 would make the whole slab a magnet. So that method ran without spin, and its energy includes rev-vdW-DF2's change with spin, of -0.11 eV.", "In rev-vdW-DF2 3 of 6 starts of CoCl* didn't stay as they were. The lowest of those moved an atom of the surface by 2.0 Å, 0.85 eV below the given state, which may be short-lived.", "CoCl* on the clean face has a moment, but r²SCAN+rVV10 would make the whole slab a magnet. So that method ran without spin, and its energy includes rev-vdW-DF2's change with spin, of -0.07 eV.", "Cl*, with the layer, moves an atom of the slab by about 1.21 Å, so it doesn't simply lie on the face as that was cut.", "The top, with the layer, moves an atom of the slab by about 1.24 Å, so it doesn't simply lie on the face as that was cut.", "The top has a moment, but r²SCAN+rVV10 would make the whole slab a magnet. So that method ran without spin, and its energy includes rev-vdW-DF2's change with spin, of -0.11 eV.", "The clean face's top has a moment, but r²SCAN+rVV10 would make the whole slab a magnet. So that method ran without spin, and its energy includes rev-vdW-DF2's change with spin, of -0.02 eV."]}, "run_times": ["a search for a fragment's layers with the learned potential PET-MAD (114 atoms): 3,923 s on 16 vCPUs (AMD EPYC).", "anneals by molecular dynamics, and relaxations with a learned potential, and not DFT (106 atoms): 85 s on one shared H100.", "relaxations with a learned potential, and not DFT (106 atoms): 1 s on one shared H100.", "rev-vdW-DF2 relaxation of a slab in our DFT code, 5 runs (106 atoms): 79 to 143 s each on 16 vCPUs (AMD EPYC, Intel Xeon).", "rev-vdW-DF2 single point on a slab in our DFT code, with a search for lower electronic states, 4 runs (106 to 109 atoms): 41 to 604 s each on 16 vCPUs (AMD EPYC, Intel Xeon).", "a search for a fragment's poses with the learned potential PET-MAD (99 atoms): 795 s on 16 vCPUs (AMD EPYC).", "a search for a step's saddles with the learned potential PET-MAD, 2 runs (99 to 109 atoms): 1,313 to 1,862 s each on 16 vCPUs (AMD EPYC).", "a search for a fragment's poses among spectators with the learned potential PET-MAD (109 atoms): 1,268 s on 16 vCPUs (Intel Xeon).", "rev-vdW-DF2 search for a saddle and its ends in our DFT code, with the learned potential PET-MAD choosing the steps (109 atoms): 6,473 s on 16 vCPUs (Intel Xeon).", "r²SCAN+rVV10 single point on a slab in our DFT code, with a search for lower electronic states, 2 runs (106 to 109 atoms): 230 to 282 s each on 16 vCPUs (AMD EPYC).", "optB88-vdW single point on a slab in our DFT code, with a search for lower electronic states (106 atoms): 70 s on 16 vCPUs (AMD EPYC).", "RPBE single point on a slab in our DFT code, with a search for lower electronic states (106 atoms): 55 s on 16 vCPUs (AMD EPYC).", "rev-vdW-DF2 relaxation of a held top in our DFT code, with the learned potential PET-MAD choosing the steps (109 atoms): 718 s on 16 vCPUs (Intel Xeon).", "rev-vdW-DF2 single point on a slab in our DFT code, with a search for lower electronic states (109 atoms): 456 s on 32 vCPUs (Intel Xeon).", "optB88-vdW single point on a slab in our DFT code, with a search for lower electronic states (109 atoms): 1,391 s on 32 vCPUs (Intel Xeon).", "RPBE single point on a slab in our DFT code, with a search for lower electronic states (109 atoms): 763 s on 32 vCPUs (Intel Xeon).", "rev-vdW-DF2 force constants of an adsorbate by finite differences in our DFT code (109 atoms): 591 s on 16 vCPUs (Intel Xeon)."]}